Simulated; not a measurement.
{"formula": "Ba2LaInS5", "space_group": "Cmc2_1", "property": "Raman spectrum", "method": {"name": "harmonic modes at Γ, from force constants by displacements in r²SCAN+rVV10, and Born charges and Raman tensors by perturbation theory in r²SCAN, with Placzek's formula for a powder's areas at 532 nm and 300 K, off resonance", "program": "The DFT code, with our own scripts for the modes, their symmetries and their areas", "known_error": "In our tests on 40 insulators, half of 110 measured Raman lines were met within 1.4%, and nine in ten within 7%; the line of largest area was the one that is measured strongest in 8 of 10 crystals (whose spectra we took from memory), and no efficiency was set against a measured one."}, "notes": ["Strongest means of largest area. Widths aren't calculated, and a narrow line may stand taller.", "Only a few kinds of bond are examined in naming a mode's motion, so it may also stretch others.", "Polar modes are given at their transverse frequencies, with only the Raman area that is scattered within about 15 cm⁻¹ of those. Their longitudinal and oblique waves scatter at other frequencies, and are left out of the lines, the total and the shares.", "Stability away from Γ wasn't calculated.", "The remaining notes are on the crystal's structure and ground state.", "The gap in r²SCAN+rVV10 is typically 20 to 30% too narrow, by our tests."], "caution": "Some of these results are doubtful; see the notes after them.", "values": {"lines_allowed_by_symmetry": 51, "strongest_line_cm-1": 334, "strongest_line_percent_of_area": 21, "strongest_line_efficiency_1e-9_per_cm_per_sr": 450, "total_efficiency_1e-9_per_cm_per_sr": 2100, "lines": [{"frequency_cm-1": 39, "symmetry": "A1", "area_percent_of_strongest": null, "kinetic_energy_and_motion": "In 45%, Ba 25%, S 16%"}, {"frequency_cm-1": 46, "symmetry": "A1", "area_percent_of_strongest": null, "kinetic_energy_and_motion": "In 41%, La 22%, Ba 19%"}, {"frequency_cm-1": 51, "symmetry": "B2", "area_percent_of_strongest": "<1", "kinetic_energy_and_motion": "Ba 52%, La 31%"}, {"frequency_cm-1": 55, "symmetry": "A2", "area_percent_of_strongest": "<1", "kinetic_energy_and_motion": "La 44%, In 33%, S 20%"}, {"frequency_cm-1": 60, "symmetry": "B2", "area_percent_of_strongest": "<1", "kinetic_energy_and_motion": "In 61%"}, {"frequency_cm-1": 61, "symmetry": "A2", "area_percent_of_strongest": 2, "kinetic_energy_and_motion": "Ba 81%"}, {"frequency_cm-1": 62, "symmetry": "A1", "area_percent_of_strongest": 12, "kinetic_energy_and_motion": "Ba 74%"}, {"frequency_cm-1": 70, "symmetry": "A2", "area_percent_of_strongest": "<1", "kinetic_energy_and_motion": "Ba 85%"}, {"frequency_cm-1": 70, "symmetry": "B1", "area_percent_of_strongest": 22, "kinetic_energy_and_motion": "Ba 47%, In 27%"}, {"frequency_cm-1": 71, "symmetry": "B2", "area_percent_of_strongest": 6, "kinetic_energy_and_motion": "In 52%, S 29%"}, {"frequency_cm-1": 77, "symmetry": "B1", "area_percent_of_strongest": 4, "kinetic_energy_and_motion": "La 38%, In 37%"}, {"frequency_cm-1": 81, "symmetry": "B1", "area_percent_of_strongest": "<1", "kinetic_energy_and_motion": "Ba 85%"}, {"frequency_cm-1": 81, "symmetry": "A2", "area_percent_of_strongest": "<1", "kinetic_energy_and_motion": "In 41%, La 35%"}, {"frequency_cm-1": 82, "symmetry": "B2", "area_percent_of_strongest": "<1", "kinetic_energy_and_motion": "Ba 68%, In 16%"}, {"frequency_cm-1": 85, "symmetry": "A1", "area_percent_of_strongest": 2, "kinetic_energy_and_motion": "Ba 38%, In 23%, S 20%"}, {"frequency_cm-1": 93, "symmetry": "A1", "area_percent_of_strongest": "<1", "kinetic_energy_and_motion": "Ba 56%, S 17%, La 17%"}, {"frequency_cm-1": 95, "symmetry": "B2", "area_percent_of_strongest": "<1", "kinetic_energy_and_motion": "Ba 77%"}, {"frequency_cm-1": 98, "symmetry": "B2", "area_percent_of_strongest": 2, "kinetic_energy_and_motion": "Ba 56%, La 32%"}, {"frequency_cm-1": 107, "symmetry": "A1", "area_percent_of_strongest": 7, "kinetic_energy_and_motion": "Ba 60%, La 23%, S 15%"}, {"frequency_cm-1": 121, "symmetry": "A1", "area_percent_of_strongest": 4, "kinetic_energy_and_motion": "Ba 62%, S 17%, La 16%"}, {"frequency_cm-1": 128, "symmetry": "B2", "area_percent_of_strongest": 1, "kinetic_energy_and_motion": "Ba 57%, La 24%"}, {"frequency_cm-1": 158, "symmetry": "B1", "area_percent_of_strongest": 5, "kinetic_energy_and_motion": "S 97%"}, {"frequency_cm-1": 160, "symmetry": "A2", "area_percent_of_strongest": 1, "kinetic_energy_and_motion": "S 92%"}, {"frequency_cm-1": 162, "symmetry": "A1", "area_percent_of_strongest": 3, "kinetic_energy_and_motion": "S 85%"}, {"frequency_cm-1": 164, "symmetry": "B2", "area_percent_of_strongest": 2, "kinetic_energy_and_motion": "S 83%"}, {"frequency_cm-1": 174, "symmetry": "B1", "area_percent_of_strongest": 14, "kinetic_energy_and_motion": "S 87%"}, {"frequency_cm-1": 174, "symmetry": "A2", "area_percent_of_strongest": 10, "kinetic_energy_and_motion": "S 91%"}, {"frequency_cm-1": 177, "symmetry": "A1", "area_percent_of_strongest": 38, "kinetic_energy_and_motion": "S 71%, La 25%"}, {"frequency_cm-1": 180, "symmetry": "B2", "area_percent_of_strongest": 3, "kinetic_energy_and_motion": "S 83%"}, {"frequency_cm-1": 181, "symmetry": "A1", "area_percent_of_strongest": 5, "kinetic_energy_and_motion": "S 87%"}, {"frequency_cm-1": 186, "symmetry": "B1", "area_percent_of_strongest": 3, "kinetic_energy_and_motion": "S 83%"}, {"frequency_cm-1": 188, "symmetry": "B2", "area_percent_of_strongest": 8, "kinetic_energy_and_motion": "S 90%"}, {"frequency_cm-1": 189, "symmetry": "A2", "area_percent_of_strongest": 10, "kinetic_energy_and_motion": "S 87%"}, {"frequency_cm-1": 197, "symmetry": "A1", "area_percent_of_strongest": "<1", "kinetic_energy_and_motion": "S 79%, La 19%"}, {"frequency_cm-1": 202, "symmetry": "B2", "area_percent_of_strongest": "<1", "kinetic_energy_and_motion": "S 93%"}, {"frequency_cm-1": 210, "symmetry": "A2", "area_percent_of_strongest": "<1", "kinetic_energy_and_motion": "S 94%"}, {"frequency_cm-1": 212, "symmetry": "B1", "area_percent_of_strongest": 1, "kinetic_energy_and_motion": "S 97%"}, {"frequency_cm-1": 217, "symmetry": "B2", "area_percent_of_strongest": "<1", "kinetic_energy_and_motion": "S 91%"}, {"frequency_cm-1": 223, "symmetry": "A1", "area_percent_of_strongest": 2, "kinetic_energy_and_motion": "S 89%"}, {"frequency_cm-1": 242, "symmetry": "A1", "area_percent_of_strongest": 14, "kinetic_energy_and_motion": "S 92%"}, {"frequency_cm-1": 248, "symmetry": "B2", "area_percent_of_strongest": 16, "kinetic_energy_and_motion": "S 88%"}, {"frequency_cm-1": 249, "symmetry": "A1", "area_percent_of_strongest": 53, "kinetic_energy_and_motion": "S 96%"}, {"frequency_cm-1": 259, "symmetry": "A1", "area_percent_of_strongest": 30, "kinetic_energy_and_motion": "S 86%"}, {"frequency_cm-1": 261, "symmetry": "B2", "area_percent_of_strongest": 14, "kinetic_energy_and_motion": "S 93%"}, {"frequency_cm-1": 270, "symmetry": "A1", "area_percent_of_strongest": 31, "kinetic_energy_and_motion": "S 97%"}, {"frequency_cm-1": 270, "symmetry": "B2", "area_percent_of_strongest": 7, "kinetic_energy_and_motion": "S 92%"}, {"frequency_cm-1": 277, "symmetry": "B2", "area_percent_of_strongest": 6, "kinetic_energy_and_motion": "S 87%"}, {"frequency_cm-1": 283, "symmetry": "B1", "area_percent_of_strongest": 18, "kinetic_energy_and_motion": "S 85%, In 15%; stretches In–S"}, {"frequency_cm-1": 284, "symmetry": "A2", "area_percent_of_strongest": "<1", "kinetic_energy_and_motion": "S 85%; stretches In–S"}, {"frequency_cm-1": 334, "symmetry": "A1", "area_percent_of_strongest": 100, "kinetic_energy_and_motion": "S 81%, In 19%; stretches In–S"}, {"frequency_cm-1": 350, "symmetry": "B2", "area_percent_of_strongest": 5, "kinetic_energy_and_motion": "S 78%, In 22%; stretches In–S"}], "optical_modes_by_where_symmetry_allows_them": {"Raman": "9A2", "Raman and infrared": "17A1 + 8B1 + 17B2"}, "mean_electronic_permittivity": 5.44}, "structure": {"cell": {"a": 4.232, "b": 18.173, "c": 12.894}, "sites": [["Ba", "4a", 0, 0.1118, 0], ["Ba", "4a", 0, 0.1312, 0.3706], ["La", "4a", 0, 0.2122, 0.6669], ["In", "4a", 0, 0.4569, 0.2416], ["S", "4a", 0, 0.0461, 0.6359], ["S", "4a", 0, 0.2882, 0.0197], ["S", "4a", 0, 0.3214, 0.3154], ["S", "4a", 0, 0.365, 0.6831], ["S", "4a", 0, 0.493, 0.9148]], "relaxed_in": "r²SCAN+rVV10", "starting_structure": "a calculated one from the Alexandria database"}, "ground_state": {"method": "r²SCAN+rVV10", "program": "dft", "energy_above_hull_meV_per_atom": 24, "magnetic_order": "none"}, "notes_on_the_results": {"notes": ["Its lines under 50 cm⁻¹ aren't counted among the strongest, in the shares or in the efficiencies. They lie close to the laser's own line, and their areas go nearly as the inverse square of an unsure frequency. As calculated, and in percent of the strongest line above 50 cm⁻¹, those areas are 273 at 39 and 4 at 46 cm⁻¹.", "In the vibration at 334 cm⁻¹, with the largest move of an atom taken as 0.1 Å, the first-order changes of length include −0.01 to +0.13 Å for In–S (2.41 to 2.64 Å long, and changing most at 2.41) and −0.02 to +0.01 Å for Ba–S (3.15 to 3.75 Å long, and changing most at 3.15).", "For the three strongest lines above 50 cm⁻¹, the sites with at least 15% of the kinetic energy are: S5 (79%) and In (19%) in the A1 line at 334 cm⁻¹; S5 (40%), S1 (25%) and S3 (16%) in the A1 line at 249 cm⁻¹; S1 (56%) and La (25%) in the A1 line at 177 cm⁻¹. An element's sites are numbered in the structure's order.", "With a least direct gap of only 1.97 eV in r²SCAN+rVV10, the Raman strengths are rough, and in our test a gap of 1.2 eV gave ZnO the wrong strongest line. They grow fast as a gap narrows, so any error in the gap shows in them, and a laser of 2.33 eV that is near the real gap, or above it, gives other strengths, by resonance."]}, "run_times": {"this_property": ["r²SCAN+rVV10 finite-difference Γ-point phonons with their ground state (18 atoms, 40 k-points): 3.9 min on 16 vCPUs (AMD EPYC).", "r²SCAN DFPT permittivity and Born charges with their ground state (18 atoms, 40 k-points, further k-points of its own for the field's response): 45 s on 16 vCPUs (AMD EPYC).", "r²SCAN DFPT Raman tensors and χ⁽²⁾ with their ground state (18 atoms, 20 k-points, 160-point k-mesh for the density and further k-points of its own for the field's response): 5.7 min on 16 vCPUs (Intel Xeon).", "Together these used 2.7 vCPU-hours."]}}